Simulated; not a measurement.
{"formula": "Bi4Te5Se", "space_group": "C2/m", "property": "surface energy and work function", "of": {"face": "(2 0 1)", "termination": "half a plane of Se, with Te at 0.86 Å beneath it as cut"}, "method": {"name": "r²SCAN+rVV10 on a slab", "program": "dft", "known_error": "In our r²SCAN tests, work functions were 0.2 eV too low on average and up to 0.7 (37 faces of 16 crystals), and five elements' mean surface energies within 21% of measurement; compounds' are untested."}, "notes": ["The surface stress is rough: in our test on one face of a metal, it went from 0.8 to 1.9 N/m with the mesh and the thickness.", "The cut leaves half of one plane on each side, and a face that ends in a whole plane can have very different values.", "The slab is bare and stoichiometric. A learned potential (PET-OMat) chose its cut and starting positions, from which r²SCAN+rVV10 relaxed it, with its middle held. A reconstruction may have been missed, and no other thickness was tried.", "The values leave out spin–orbit coupling."], "caution": "Some of these results are doubtful; see the notes after them.", "structure": {"cell": {"a": 19.264, "b": 4.36, "c": 8.583, "beta": 103.84}, "sites": [["Bi", "4i", 0.1726, 0, 0.5785], ["Bi", "4i", 0.484, 0, 0.2442], ["Te", "2a", 0, 0, 0], ["Te", "4i", 0.3309, 0, 0.6853], ["Te", "4i", 0.3305, 0, 0.1561], ["Se", "2c", 0, 0, 0.5]], "relaxed_in": "r²SCAN+rVV10", "starting_structure": "a calculated one from the Alexandria database", "slab": {"atoms": 60, "thickness_A": 16.8, "surface_cell": {"a": 8.72, "b": 14.52, "gamma": 81.4}}}, "values": {"surface_energy_J_per_m2": 0.24, "work_function_eV": null, "tensile_surface_stress_averaged_over_directions_N_per_m": 0.2, "outer_atoms_move_out_from_slab_middle_A": {"Se": -0.23}}, "ground_state": {"method": "r²SCAN+rVV10", "program": "dft", "energy_above_hull_meV_per_atom": 99, "magnetic_order": "none"}, "notes_on_the_results": {"notes": ["The crystal has next to no gap, but the slab has one of 0.37 eV, and its Fermi level is taken at the middle of that. So its levels are unreliable, and aren't given as values.", "The atoms of so soft a crystal can stay where the learned potential left them, with forces under the limit, so the outer atoms' moves are unsure.", "The cut breaks 4.8 Bi–Se (3.06 to 3.23 Å) bonds per nm², besides 3.2 Bi–Te (3.47 Å) contacts, for the two new faces together.", "The remaining notes are on the crystal's structure and ground state.", "The ground state's bands, in r²SCAN+rVV10, touch or overlap only slightly, and that functional can close a real gap.", "Spin–orbit coupling takes the ground state's density of states at the Fermi level from 0.04 to 0.17 per eV per atom."]}, "run_times": {"this_property": ["The learned potential PET-OMat, first guess at the structure, which DFT may not use (10 atoms): 9 s on 4 vCPUs (AMD EPYC).", "The learned potential PET-OMat, screening and relaxations of candidate slabs, 3 runs (at most 112 atoms): from 52 s (1 face) to 7.4 min (17 faces) on 16 vCPUs (AMD EPYC), summing to 9.6 min.", "r²SCAN+rVV10 relaxation in a fixed cell, 4 runs (cell with vacuum): from 68 s (20 atoms, 45 k-points, 7 steps) to 2.5 min (60 atoms, 15 k-points, 8 steps) on 16 vCPUs, summing to 7.2 min.", "r²SCAN+rVV10 single point, 8 runs: from 29 s (10 atoms, 637 k-points) to 4.1 min (40 atoms, 42 k-points, cell with vacuum) on 16 vCPUs, summing to 15 min.", "r²SCAN+rVV10 single point with band energies, 4 runs (cell with vacuum): from 37 s (20 atoms, 91 k-points, bands at 26 k-points) to 3.6 min (40 atoms, 42 k-points, bands at 17 k-points) on 16 vCPUs, summing to 9.3 min.", "Together these used 11 vCPU-hours.", "These runs were for 4 cuts of its faces together."]}}